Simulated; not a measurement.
{"property": "binding of a point defect to a dislocation", "host": "InP", "host_structure": "zinc-blende", "dislocation": "perfect 60° dislocation", "burgers_vector": "1/2⟨110⟩, 4.18 Å long", "line": "⟨110⟩", "glide_plane": "{111}", "core": "In core", "form": "glide set, with a 5/7 ring and a single period (rings as seen along the line)", "defect": "Mg in place of In", "series": ["Substitutes for In, and its vacancy, at the perfect 60° dislocation (In core) in InP, by defect", "Mg in place of In at the dislocations of InP, by dislocation"], "definition": "The defect's energy in the perfect crystal less that at its best place found at the core, each over the same cell without it, so that a positive value means attraction. The defect is defined by the atoms added and removed, and may take any shape. The main value has the Fermi level at the middle of each method's own gap, and on each side the charge that HSE06 makes stable there, among those found. The cores' own bands keep their filling.", "cell": "A periodic cell of 576 atoms, 16.7 Å long along the line, has two straight dislocations of opposite sign. Each lies 20 Å from the nearest other, and the cell was strained to cancel its mean stress, except along the line. They were begun undissociated, and the cell is too small for widely split partials. The two cores are chemically unlike, and can carry opposite charges, which shifts each one's electrostatic potential. One dislocation takes the defect.", "method": "Plane-wave PAW DFT in our DFT code, at 0 K, with no vibrations or spin–orbit coupling. Every run has a cutoff of 330 eV (the middle of its fade, and below the program's default for many elements) and Gaussian smearing of 0.01 eV. r²SCAN relaxed the structures, at its own lattice. The values in HSE06 and a dielectric-dependent r²SCAN hybrid (10.3% exact exchange, which is 1/ε∞ in r²SCAN) are single points on those. Each supercell's energy follows our DFT code's search for lower electronic states, magnetic ones included. The reference is a perfect supercell of 576 atoms with the same length along the line. Forces are under 0.02 eV/Å, at the k-point (¼, ¼, ¼). Charged cells have Kumagai and Oba's correction, with r²SCAN's static permittivity (a mean of 12.7), and the two cells are aligned by the potential at the atoms farthest from the cores. A charge counts only where our own test finds its carriers bound to the defect, and not spread through the cell or along a core. A carrier that only a hybrid's own relaxation would trap is missed.", "search": "At the core the learned potential PET-MAD made 56 relaxations, from unlike sites and from random leaps. At each charge of the main search another learned potential relaxed 36 starts. DFT relaxed 24 structures: the lowest of those and some sites picked for their strain or bonding, and at other charges its own lowest and some with a bond opened. The perfect crystal was searched likewise, with 3 in DFT.", "known_errors": "This kind of calculation missed its small check against measurements. In Si, r²SCAN binds neutral O 44% and neutral B 90% more strongly than measured, and neutral Au 53% more weakly, though measurements average over sites. A weaker check of sites, mostly against images of nitride alloys, passed with 9 of 10: in eight cases in GaN, AlN and diamond (four from one experiment) r²SCAN puts the solute on the observed side of the core, as its size alone would, and in GaN it picks the dislocation that gathers more Al, but not the one that gathers more Mg. Binding energies in other hosts, and the charge levels, are unchecked. In 15 repeats, a cell with 1.8 times the atoms changed r²SCAN's binding by 0.025 eV (3%) on average, and by up to 0.08 eV (20%) for a charged dopant in GaAs. In 5, a longer line changed it by 0.016 eV (1%) on average. In 29 random cases, two searches from different seeds, one twice as wide and neither with exchanges of atoms, gave main values within 0.05 eV in 25. For a vacancy and an interstitial in SiC they differed by 0.6 and 0.7 eV (19 and 66%). In 6 cases the energy at some charge differed by over 0.1 eV, so the other charges and the levels are less sure. On 67 bindings in 14 semiconductors, r²SCAN in VASP differed by 0.024 eV (2%) on average, and at most by 0.18 eV (43%), for Cu in InP. That leaves out five in which VASP ended in another spin state, and those in which it gave no value. In 58 tests of r²SCAN, PBEsol and RPBE on small cells, these settings gave forces within 0.5% of those at 600 eV with the default cores.", "doubts": ["A charged defect's binding here includes the electrostatic potential of a charged line, which depends on the distance to the other core, and in a real crystal on its screening."], "charge": {"at_the_core": -1, "in_the_perfect_crystal": -1}, "binding_energy_eV": {"r²SCAN": 0.39, "HSE06": 0.41, "dielectric-dependent r²SCAN hybrid": 0.41}, "agreement": "All find attraction. They span 0.02 eV, or 5% of their mean size.", "by_charge": {"+3": {"r²SCAN at the core": "leaves holes in a band", "r²SCAN in the perfect crystal": "not calculated"}, "+1": {"r²SCAN at the core": "3 P at 2.46–2.58 Å, 0.0 μB", "r²SCAN in the perfect crystal": "leaves holes in a band"}, "0": {"r²SCAN at the core": "2 P + 1 In at 2.49–3.07 Å, 1.0 μB, and metastable, as freeing carriers to a band gains 0.56 eV", "r²SCAN in the perfect crystal": "leaves holes in a band"}, "−1": {"r²SCAN at the core": "4 P at 2.56–2.68 Å, 0.0 μB", "r²SCAN in the perfect crystal": "4 P at 2.53 Å, 0.0 μB", "binding_eV": {"r²SCAN": 0.39, "HSE06": 0.41}}}, "charge_levels": {"about": "Transitions between the charges that count, in eV above the perfect crystal's valence edge, so with no shallow, hydrogen-like ones. HSE06 has only the charges that r²SCAN makes stable, or nearly so, in or near its gap, at the core or in the crystal. The core's are given only within the window in which the clean core stays neutral, as judged by the clean array's bands and by opening or forming a bond to trap two carriers, with like trials of one.", "r²SCAN": {"crystal's_gap": 1.03, "in_the_perfect_crystal": "none found", "window": [0.22, 0.89], "at_the_core": "none found", "binding_eV_with_the_Fermi_level_at_the_window's_ends": [0.39, 0.39]}, "HSE06": {"crystal's_gap": 1.36, "in_the_perfect_crystal": "none found", "window": [0.24, 1.2], "at_the_core": {"+1/−1": 0.42}, "binding_eV_with_the_Fermi_level_at_the_window's_ends": [0.78, 0.41]}}, "by_place": {"about": "r²SCAN's binding at each unlike place that it relaxed, with the charge −1 there and in the perfect crystal.", "columns": ["x from the core's middle (Å)", "y", "the clean site's volume (% over the crystal's)", "nearest atoms", "binding (eV)"], "rows": [[-1.3, -2.6, 8.0, "4 P at 2.56–2.68 Å", 0.39], [2.7, -2.6, 9.2, "4 P at 2.54–2.73 Å", 0.39], [-3.3, 0.8, -2.0, "4 P at 2.48–2.60 Å", 0.3], [-1.5, 4.3, -5.5, "4 P at 2.47–2.54 Å", 0.12], [-9.7, -9.6, 0.0, "4 P at 2.52–2.53 Å", -0.01, "between the dislocations"], [2.8, 1.0, 2.7, "3 P + 1 In at 2.44–2.87 Å", -0.11], [-0.2, 1.2, 22.7, "2 P + 1 In at 2.41–2.79 Å", -0.16], [0.0, 1.0, 22.7, "3 P at 2.42–2.45 Å", -0.39], [-0.4, 1.0, 22.7, "3 P + 2 In at 2.54–3.14 Å", -1.0]]}, "structures_in_r²SCAN": {"about": "Of the main states. Atoms are given in Å from the guest, with z along the line, and at the core y normal to {111}. The crystal's nearest neighbours are 2.56 Å apart. A Löwdin charge depends on its basis, and suits only a comparison of the two places.", "clean_core": {"period_ang": 4.18, "in_8.35_ang_of_line": {"rings_of_3_4_5_or_7_atoms": {"5": 2, "7": 6}, "atoms_without_their_four_usual_neighbours": {"In bonded to 1 In and 2 P": 2, "In bonded to 1 In and 3 P": 2}}, "shortest_and_longest_bonds_ang": {"In–P": [2.48, 2.73], "In–In": [2.75, 2.75]}, "least_and_greatest_bond_angle_deg": [92, 144]}, "at_the_core": {"ang_from_the_core's_middle": 2.9, "side": "away from the extra half-plane (stretched)", "clean_site's_Voronoi_volume_percent_over_the_crystal's": 8.0, "clean_site's_neighbours": {"P": 4}, "electron's_potential_energy_at_the_clean_site_over_the_far_atoms'_eV": -0.35, "nearest_atoms": "4 P at 2.56–2.68 Å", "ang_off_its_site": 0.04, "host_atoms_that_moved_over_0.3_bonds": 0, "Lowdin_charge_e": 1.42, "moment_added_to_the_cell_muB": 0.0, "charge_correction_eV": 0.05, "atoms": ["Mg 0.00 0.00 0.00", "P 1.44 -0.68 -2.01", "P -2.43 -0.90 -0.07", "P -0.85 2.42 -0.46", "P 1.47 -0.70 2.13", "In 1.23 3.70 -0.14", "In 1.39 -3.31 -1.94", "In 0.02 -0.04 4.13", "In 0.02 -0.03 -4.15", "In -2.35 -3.46 0.07", "In 1.40 -3.32 2.24", "In -2.06 3.36 1.58", "In -3.79 -0.14 1.94", "In -3.78 -0.13 -2.16", "In 4.02 -0.05 -1.74", "P -0.83 2.43 3.73"]}, "in_the_perfect_crystal": {"nearest_atoms": "4 P at 2.53 Å", "ang_off_its_site": 0.01, "host_atoms_that_moved_over_0.3_bonds": 0, "Lowdin_charge_e": 1.43, "moment_added_to_the_cell_muB": 0.0, "charge_correction_eV": 0.05, "atoms": ["Mg 0.00 0.00 0.00", "P 1.19 -0.84 2.06", "P 1.19 -0.84 -2.06", "P -2.38 -0.84 0.00", "P 0.00 2.53 0.00", "In -2.42 -3.37 0.00", "In 0.03 -0.01 4.15", "In -3.60 -0.02 2.06", "In -3.60 -0.01 -2.06", "In 1.21 -3.37 2.10", "In 1.21 -3.37 -2.10", "In 0.03 -0.01 -4.15", "In -1.18 3.41 -2.05", "In -1.18 3.41 2.06", "In 3.58 -0.02 -2.10", "In 3.58 -0.01 2.10", "In 2.37 3.41 0.00"]}}, "run_times": ["r²SCAN relaxation of the host alone in the dipole's cell, with a search for lower electronic states, in our DFT code (576 atoms): 53 s on one H200.", "a search of a defect's sites and shapes, with the learned potential PET-MAD, 2 runs (576 atoms): 166 to 186 s each on 16 vCPUs (AMD EPYC, Intel Xeon).", "r²SCAN relaxation of the defect in the dipole's cell, with a search for lower electronic states, in our DFT code, 24 runs (576 atoms): 53 to 536 s each on one H100.", "relaxations with a learned potential, and not DFT, 7 runs (576 atoms): 3 to 9 s each on one shared H100.", "r²SCAN relaxation of the host after the guest has left, in the dipole's cell, with a search for lower electronic states, in our DFT code, 5 runs (576 atoms): 57 to 93 s each on one H100.", "HSE06 single point of the defect in the dipole's cell, with a search for lower electronic states, in our DFT code, 2 runs (576 atoms): 123 to 126 s each on one H100.", "HSE06 single point of the host alone in the dipole's cell, with a search for lower electronic states, in our DFT code (576 atoms): 116 s on one H100.", "r²SCAN relaxation of carriers that the clean core traps, in the dipole's cell, with a search for lower electronic states, in our DFT code, 6 runs (576 atoms): 145 to 476 s each on one H100.", "HSE06 single point of carriers that the clean core traps, in the dipole's cell, with a search for lower electronic states, in our DFT code, 3 runs (576 atoms): 125 to 128 s each on one H100.", "dielectric-dependent r²SCAN hybrid single point of the defect in the dipole's cell, with a search for lower electronic states, in our DFT code (576 atoms): 165 s on one H100.", "dielectric-dependent r²SCAN hybrid single point of the host alone in the dipole's cell, with a search for lower electronic states, in our DFT code (576 atoms): 153 s on one H100.", "r²SCAN relaxation of the host alone in the perfect supercell, with a search for lower electronic states, in our DFT code (576 atoms): 46 s on one H100.", "r²SCAN relaxation of the defect in the perfect supercell, with a search for lower electronic states, in our DFT code, 3 runs (576 atoms): 54 to 100 s each on one H100.", "HSE06 single point of the defect in the perfect supercell, with a search for lower electronic states, in our DFT code (576 atoms): 132 s on one H100.", "HSE06 single point of the host alone in the perfect supercell, with a search for lower electronic states, in our DFT code (576 atoms): 111 s on one H200.", "dielectric-dependent r²SCAN hybrid single point of the defect in the perfect supercell, with a search for lower electronic states, in our DFT code (576 atoms): 166 s on one H100.", "dielectric-dependent r²SCAN hybrid single point of the host alone in the perfect supercell, with a search for lower electronic states, in our DFT code (576 atoms): 148 s on one H200."]}